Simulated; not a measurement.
{"formula": "Ca2Cu2Al", "space_group": "Immm", "property": "relaxed structure and formation energy", "method": {"name": "r²SCAN", "program": "dft", "known_error": "On alloys and other crystals with few anions or none in our tests, it missed measured formation enthalpies by 0.05 eV per atom and volumes by 1.5% on average. Its competing phases and elements may have used one too. Put on one zero, their energies agreed within 0.13 meV per atom in nine of ten, but about one magnetic run in fifty ended in another state."}, "notes": ["A learned potential took the relaxation's first steps, and DFT finished it. No distortion of lower symmetry was looked for, except any that an order of spins or orbitals brings, so the crystal may be unstable against one.", "The hull is built from a list of measured and predicted phases of these elements, in the same method. Most of those were relaxed by a learned potential and then loosely by DFT, which in a few left the potential's cell as it was.", "In our tests the cohesive energies of 22 transition metals missed by 0.4 eV per atom on average, and a compound carries its elements' errors in proportion.", "The states at the Fermi level are averaged over about 0.1 eV.", "The formation energy is relative to fcc Ca, fcc Cu and fcc Al.", "Our list of phases has no other structure of this formula, so none was compared."], "values": {"formation_energy_eV_per_atom": -0.235, "energy_above_hull_meV_per_atom": 0, "cohesive_energy_eV_per_atom": 3.34, "band_gap_eV": 0.0, "states_at_fermi_level_per_eV_per_atom": 0.41, "unenhanced_sommerfeld_coefficient_mJ_per_K2_per_mol_of_atoms": 0.97, "density_g_per_cm3": 3.7, "volume_Å3_per_atom": 21.05, "magnetic_order": "none", "dimensions_of_bonding": 3, "is_polar": false, "nearest_neighbours_Å": {"Cu–Al": 2.54, "Ca–Cu": 3.08}, "neighbours": {"Ca": "6 Cu (4 at 3.08 and 2 at 3.09 Å), 4 Al (2 at 3.26 and 2 at 3.48 Å) and 5 Ca (1 at 3.55 and 4 at 3.60 Å)", "Cu": "2 Al at 2.54 Å, 2 Cu at 2.69 and 2.79 Å and 6 Ca (4 at 3.08 and 2 at 3.09 Å)", "Al": "4 Cu at 2.54 Å and 8 Ca (4 at 3.26 and 4 at 3.48 Å) [icosahedron]"}, "lowest_mixture_of_other_formulas": [{"formula": "Ca3Cu4Al2", "space_group": "C2/m", "share_of_atoms": 0.813, "formation_energy_eV_per_atom": -0.261, "structure_is_from": "Alexandria"}, {"formula": "Ca2Cu", "space_group": "Pnma", "share_of_atoms": 0.116, "formation_energy_eV_per_atom": -0.084, "structure_is_from": "the Materials Project"}, {"formula": "Ca8Al3", "space_group": "P-1", "share_of_atoms": 0.071, "formation_energy_eV_per_atom": -0.185, "structure_is_from": "the Materials Project"}], "energy_above_that_mixture_meV_per_atom": 0}, "structure": {"cell": {"a": 4.243, "b": 5.474, "c": 9.063}, "sites": [["Ca", "4i", 0, 0, 0.304], ["Cu", "4g", 0, 0.2545, 0], ["Al", "2b", 0, 0.5, 0.5]], "relaxed_in": "r²SCAN", "before_relaxation": {"source": "a calculated one from the Open Quantum Materials Database", "space_group": "Immm", "cell": {"a": 4.268, "b": 5.474, "c": 9.045}, "sites": [["Ca", "4i", 0, 0, 0.3034], ["Cu", "4g", 0, 0.2557, 0], ["Al", "2b", 0, 0.5, 0.5]]}}, "notes_on_the_results": {"notes": ["The relaxed crystal is itself among the listed phases, one built by analogy with a form of Ca₂Cu₂Ga.", "No lower state came from starting with parallel or opposed spins."]}, "run_times": {"relaxation_and_ground_state": ["The learned potential PET-MAD, first guess at the structure, which DFT may not use (5 atoms): 13 s on 4 vCPUs (AMD EPYC).", "r²SCAN single point, 10 runs: from 6 s (5 atoms, 300 k-points, light settings) to 24 s (10 atoms, 150 k-points, spin-polarised, light settings) on 4 vCPUs (AMD EPYC), summing to 2.0 min.", "r²SCAN single point, 2 runs (10 atoms, 216 k-points, spin-polarised, light settings): 11 to 13 s each on 16 vCPUs (AMD EPYC).", "r²SCAN relaxation (5 atoms, 432 k-points, 6 steps): 17 s on 4 vCPUs (AMD EPYC).", "r²SCAN single point with band energies (5 atoms, 480 k-points, bands at 313 k-points): 33 s on 4 vCPUs (AMD EPYC).", "Together these used 19 vCPU-minutes."]}}